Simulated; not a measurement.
{"formula": "TaV2", "space_group": "Fd-3m", "property": "relaxed structure and ground state", "method": {"name": "SCAN", "program": "VASP 6.6.1", "in_general": "The crystal is relaxed with density functional theory in VASP, a plane-wave PAW code, using SCAN, a meta-GGA functional, with spin. DFT starts from a learned potential's guess (PET-MAD or PET-OMat) where that lies near the starting structure, and from the starting structure too where the guess goes far. A few collinear magnetic orders are tried wherever a moment survives, and the relaxation keeps the starting symmetry unless such an order lowers it. All this is at 0 K, for perfectly ordered crystals, without zero-point energy, spin–orbit coupling, a Hubbard U or long-range dispersion forces. VASP gives the energies, forces and stresses, and our own optimiser moves the atoms and the cell, with the stress corrected for the finite cutoff."}, "structure": {"origin_choice": 2, "cell": {"a": 7.064}, "sites": [["Ta", "8a", 0.125, 0.125, 0.125], ["V", "16d", 0.5, 0.5, 0.5]], "relaxed_in": "SCAN", "starting_structure": "a measured one from the Crystallography Open Database", "before_relaxation": {"space_group": "Fd-3m", "origin_choice": 2, "cell": {"a": 7.16}, "sites": [["Ta", "8a", 0.125, 0.125, 0.125], ["V", "16d", 0.5, 0.5, 0.5]]}}, "values": {"volume_Å3_per_atom": 14.68, "density_g_per_cm3": 10.66, "formation_energy_eV_per_atom": -0.09, "band_gap_eV": 0.0, "magnetic_order": "none"}, "measured": ["Measured at an unlisted temperature: a = 7.160 Å (Vestnik Moskovskogo Universiteta, Khimiya 11, 696, 1970; COD 1527465). The relaxed volume is 4.0% smaller."], "notes_on_the_results": {"notes": ["Relaxed TaV₂: space group Fd-3m, 6 atoms in the primitive cell, 14.68 Å³ per atom, 10.66 g/cm³", "Neighbours: Ta has 12 V at 2.93 Å and 4 Ta at 3.06 Å. V has 6 V at 2.50 Å and 6 Ta at 2.93 Å [icosahedron].", "Formation energy: −0.090 eV per atom, from bcc Ta (space group Im-3m) and bcc V (space group Im-3m, ferromagnetic in SCAN, unlike the real metal).", "Magnetism: no moments. No lower state came from starting with parallel or opposed spins. The relaxation ended with a net 0.06 μB in its cell of 6 atoms, which counts as only a trace, so the final run had no spin.", "Band gap (SCAN): none, so it is a metal. The density of states at the Fermi level, averaged over about 0.1 eV, is 1.73 per eV per atom."]}, "run_times": {"this_calculation": ["VASP, SCAN single point, 11 runs: from 1.8 min (6 atoms, 7×7×7 k-mesh, light settings) to 30 min (12 atoms, 216 k-points, spin-polarised, light settings) on 4 vCPUs (AMD EPYC), summing to 93 min.", "VASP, SCAN single point (12 atoms, 256 k-points, spin-polarised, light settings): 7.6 min on 16 vCPUs (AMD EPYC).", "The learned potential PET-OMat, finite-difference Hessian to precondition DFT's relaxation, 2 runs (6 atoms): 7 to 9 s each on 4 vCPUs (AMD EPYC).", "VASP, SCAN relaxation, 2 runs (6 atoms, 6×6×6 k-mesh, spin-polarised, 3 steps): 5.9 to 6.4 min each on 16 vCPUs (AMD EPYC).", "VASP, SCAN single point with band energies (6 atoms, 8×8×8 k-mesh, bands at 68 k-points): 7.5 min on 4 vCPUs (AMD EPYC).", "Together these used 12 vCPU-hours."]}}